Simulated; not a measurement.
{"formula": "In2Ir2O7", "space_group": "Fd-3m", "property": "magnetic moments under pressure", "method": {"name": "r²SCAN, from cells of slightly less and more volume with the shape and atoms relaxed, at 0 K", "program": "dft", "known_error": "In our tests of r²SCAN on three strongly magnetic metals, the net moment's fall with pressure was within 12% of the measured one in two of them, but three times too small in YFe₂, and in 29 crystals whose d ln m/d ln V was 1 or more, another meta-GGA found no magnetic order in half, and typically differed by a factor of two in the rest."}, "notes": ["The values leave out spin–orbit coupling.", "The remaining notes are on the crystal's structure and ground state.", "Without a U, r²SCAN can turn an insulating oxide or halide with moments into a metal.", "The magnetic orders were compared without spin–orbit coupling, which is strong on Ir, and can change which is lowest.", "r²SCAN can give a metal moments that are too large, or that the real one lacks, and can choose the wrong order."], "caution": "The crystal's structure or ground state is in some doubt; see the notes after the results.", "values": {"log_moment_slope_with_log_volume": 0.04, "hydrostatic_bulk_modulus_GPa": 217}, "structure": {"origin_choice": 2, "cell": {"a": 10.007}, "sites": [["In", "16c", 0, 0, 0], ["Ir", "16d", 0.5, 0.5, 0.5], ["O", "8a", 0.125, 0.125, 0.125], ["O", "48f", 0.4117, 0.125, 0.125]], "relaxed_in": "r²SCAN", "starting_structure": "a calculated one from the Alexandria database"}, "ground_state": {"method": "r²SCAN", "program": "dft", "energy_above_hull_meV_per_atom": 42, "magnetic_order": "ferromagnetic"}, "notes_on_the_results": {"notes": ["With 2% less and more volume (steps of 0.02 in ln V), and the shape and atoms relaxed, in the same magnetic order, the pressure changes by +4.55 and −4.13 GPa, which is a bulk modulus of 217 GPa.", "The integral of the spin density's size, which is 0.19 μB per atom, changes by −0.08% when squeezed and by +0.08% when stretched, so d ln m/d ln V is 0.04. The net moment doesn't change.", "The remaining notes are on the crystal's structure and ground state.", "The Ir ions lie on a symmetry axis and, by a rough count from the net moment, may have their d level partly filled. Uniform strains that split it led to no clearly lower state, but no run started from a Jahn–Teller distortion that alternates from ion to ion. So r²SCAN could have missed a gap that needs such a distortion, or an order of the orbitals or charges."]}, "run_times": {"this_property": ["r²SCAN relaxation in a fixed cell, 3 runs (22 atoms, 7×7×7 k-mesh, spin-polarised): from 12 s (1 step) to 26 s (3 steps) on 16 vCPUs (AMD EPYC), summing to 54 s."]}}